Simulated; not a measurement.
{"formula": "Ag2CdSiTe3Se", "space_group": "Cm", "property": "electronic permittivity and Born charges", "method": {"name": "HSE06 perturbation theory, with the ions held, on the structure from r²SCAN+rVV10", "program": "dft", "known_error": "In our tests of HSE06 on 19 crystals without moments, the electronic permittivity was typically 2% from the measured one, and at worst 35% too low."}, "notes": ["Those differ slightly, which adds to the error of any difference between the runs, and can by itself fail a check.", "The structure's stability wasn't tested in HSE06.", "The values leave out spin–orbit coupling.", "The remaining notes are on the crystal's structure and ground state.", "r²SCAN+rVV10 puts Cu's and Ag's filled d levels too high, so such a compound's gap is typically 0.6 to 1.1 eV too narrow, and can close.", "With spin–orbit coupling a gap in r²SCAN+rVV10 is usually too narrow, so it needn't be nearer the real one than the gap without."], "caution": "Some of these results are doubtful; see the notes after them.", "values": {"electronic_permittivity": null, "refractive_index": null, "principal_refractive_indices": null, "birefringence": null, "reflectance_below_the_gap": null, "electronic_polarisability_Å3_per_formula_unit": null, "electronic_permittivity_tensor": null, "born_charges_e": null}, "structure": {"cell": {"a": 8.649, "b": 8.768, "c": 7.509, "beta": 124.24}, "sites": [["Ag", "4b", 0, 0.2339, 0], ["Cd", "2a", 0.508, 0, 0.4807], ["Si", "2a", 0.0165, 0, 0.4788], ["Te", "2a", 0.6615, 0, 0.2288], ["Te", "4b", 0.1205, 0.2275, 0.7269], ["Se", "2a", 0.1258, 0, 0.262]], "relaxed_in": "r²SCAN+rVV10", "starting_structure": "a calculated one from the Open Quantum Materials Database"}, "ground_state": {"method": "r²SCAN+rVV10", "program": "dft", "energy_above_hull_meV_per_atom": 41, "magnetic_order": "none"}, "notes_on_the_results": {"notes": ["The numbers that follow are only as calculated, and are too unsure to count as results. The response to a field didn't converge with the k-points of our usual mesh, and no finer one was run.", "Electronic permittivity ε∞, with the ions held: 7.43 along b, and from 7.05 to 7.44 in the plane of a and c, with a mean of 7.31. Well below the gap and above the vibrations, the mean gives a refractive index of 2.703, and the birefringence is 0.072.", "Born charges in e, as means over directions: Ag +1.12, Cd +2.40 (principal values +1.62, +2.76 and +2.81), Si +2.41, Te1 −1.62 (principal values −2.34, −1.41 and −1.10), Te2 −1.63 (principal values −2.42, −1.48 and −0.98), Se −2.16 (principal values −3.17, −1.81 and −1.51).", "Where the gap without exact exchange is narrow or closed, as it is here, HSE06's electronic permittivity can be far off."]}, "run_times": {"this_property": ["HSE06 single point (8 atoms, 32 k-points): 38 s on 16 vCPUs (AMD EPYC).", "HSE06 DFPT permittivity and Born charges with their ground state (8 atoms, 32 k-points): 15 min on 16 vCPUs (AMD EPYC).", "r²SCAN DFPT permittivity and Born charges with their ground state (8 atoms, 32 k-points): 68 s on 16 vCPUs (AMD EPYC).", "r²SCAN DFPT permittivity and Born charges with their ground state (8 atoms, 180 k-points, further k-points of its own for the field's response): 2.1 min on 16 vCPUs (AMD EPYC).", "Together these used 5.0 vCPU-hours."]}}